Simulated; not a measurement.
{"material": "amorphous Sn₀.₉Zr₀.₁O₂ on AlGaAs₂", "family": "amorphous insulators on silicon, germanium and other cubic channels", "design": {"channel": "AlGaAs2", "host": "Sn", "guest": "Zr", "share": 0.1, "nitrogen": 0}, "what": "one periodic stack of amorphous Sn₀.₉Zr₀.₁O₂ and AlGaAs₂(001), with two interfaces", "formula": "Al24Ga24Sn41Zr5As40O104", "method": "A stack is periodic, with two abrupt interfaces on AlGaAs₂(001), and has no native oxide, interlayer, hydrogen or fixed charge. Both of the channel's faces end in Al and Ga. The insulator has just enough extra anions to take the electrons of the faces' cut bonds. The channel is an unstrained, ordered cell of eight atoms, and not a random alloy. The insulator was melted and quenched between the faces by the learned potential PET-MAD, with every mass set to 25 u, under restraints that keep the channel whole, its back bonds free of anions, the anions apart and the film unpolarised. Then r²SCAN relaxed it for up to about eight steps at one k-point, with the channel's inner planes held, and lined up the two sides by the potentials at their atoms. The insulator's edges are medians over 6 cells of the glass alone, which PET-MAD quenched and r²SCAN relaxed. They are from PBE0 with 1/ε∞ of exact exchange, in one snapshot of PET-MAD's zero-point and 300 K vibrations. The channel's edges are HSE06's at r²SCAN's lattice, with the valence edge raised as spin–orbit coupling raises r²SCAN's. The code is our DFT code, but for the channel's lattice and spin–orbit shift and the glass's ε∞, which are VASP's.", "check_against_measurements": {"summary": "This method failed its check, against internal photoemission from one group on 12 channels and photoemission from seven groups on silicon. Between channels, a change in the insulator's conduction edge over the channel's valence edge was 0.68 eV off (root mean square), where 0.5 was allowed and predicting no change gives 0.70. A change of insulator was 0.69 eV off for electrons, against 0.64, and 0.87 for holes, against 0.92. Without silica, both were about twice as far off as predicting no change. Against internal photoemission, the conduction edges of insulators other than silica lay 0.5 eV too low on silicon, on average, and 0.5 eV too high on germanium. Barriers for holes were 0.7 eV too high on average, and Al₂O₃'s and HfO₂'s on silicon 0.9 to 2.3 eV too high. Nine of the alloy channels weren't compared, SiGe among them. The channel's gap, which the barrier for electrons subtracts, is unchecked, as are the density, the permittivity and the bonds.", "properties": {}}, "caveats": ["The potential feels no long-range field, and it sets where the ions near the interface end up, and so the interface's dipole. Melting eight pairs again in r²SCAN moved their mean barriers by up to 0.7 eV, and the standard errors leave that out.", "A stack has a gap if r²SCAN gives it over 0.3 eV at its one k-point. The others are averaged in, and the mean is unsound if they are the majority.", "By our own rule, a cell is partly crystallised if its cations' strongest Bragg peak is over half a perfect crystal's. Glassy ones have 0.15 to 0.4 of it, and some lie between.", "The hybrid's gaps of these glasses can miss those of real films by about 2 eV either way. Silica's is 9.9 eV against a measured 8.9 (Afanas'ev and Stesmans, 2000)."], "this_stack": {"electron_barrier_ev": null, "hole_barrier_ev": null, "r2scan_gap_at_one_k_point_ev": 0.018}, "mean_of_all_stacks": {"electron_barrier_ev": null, "hole_barrier_ev": null, "percent_with_a_gap": 0.0}, "partly_crystallised": false, "strongest_bragg_peak_of_the_cations": 0.312, "mean_atom_of_the_channel_faces": {"bonds_to_insulator_anions": 2.25, "bonds_to_insulator_cations": 0.25, "bonds_along_the_face": 0.0, "share_with_under_four_bonds": 0.062}, "largest_force_left_ev_angstrom": 0.082, "quench_ps": 13.8, "structure_from_learned_potential": {"lattice_angstrom": [[11.347, 0.0, 0.0], [0.0, 11.347, 0.0], [0.0, 0.0, 31.842]], "sites_fractional": [["Al", 0.9801, 0.991, 0.4462], ["Ga", 0.2683, 0.2683, 0.4386], ["Al", 0.0395, 0.5297, 0.4509], ["Ga", 0.2482, 0.7829, 0.4583], ["Al", 0.5099, 0.9826, 0.4521], ["Ga", 0.7268, 0.238, 0.4406], ["Al", 0.4631, 0.5016, 0.4497], ["Ga", 0.7773, 0.7691, 0.4388], ["As", 0.1226, 0.3821, 0.4009], ["As", 0.3833, 0.1158, 0.4039], ["As", 0.1219, 0.8773, 0.4035], ["As", 0.3651, 0.6424, 0.4043], ["As", 0.6153, 0.3899, 0.4033], ["As", 0.8702, 0.124, 0.3989], ["As", 0.6275, 0.8759, 0.3992], ["As", 0.8902, 0.6201, 0.4019], ["Al", 0.9981, 0.2504, 0.3574], ["Ga", 0.2512, 0.9991, 0.3591], ["Al", 0.0049, 0.751, 0.3571], ["Ga", 0.2541, 0.5068, 0.3578], ["Al", 0.4999, 0.2521, 0.3588], ["Ga", 0.7501, 0.0005, 0.3553], ["Al", 0.4985, 0.7492, 0.3577], ["Ga", 0.7516, 0.499, 0.3586], ["As", 0.1246, 0.125, 0.3118], ["As", 0.3754, 0.375, 0.3118], ["As", 0.1246, 0.625, 0.3118], ["As", 0.3754, 0.875, 0.3118], ["As", 0.6246, 0.125, 0.3118], ["As", 0.8754, 0.375, 0.3118], ["As", 0.6246, 0.625, 0.3118], ["As", 0.8754, 0.875, 0.3118], ["Al", 0.0, 0.0, 0.2673], ["Ga", 0.25, 0.25, 0.2673], ["Al", 0.0, 0.5, 0.2673], ["Ga", 0.25, 0.75, 0.2673], ["Al", 0.5, 0.0, 0.2673], ["Ga", 0.75, 0.25, 0.2673], ["Al", 0.5, 0.5, 0.2673], ["Ga", 0.75, 0.75, 0.2673], ["As", 0.1246, 0.375, 0.2227], ["As", 0.3754, 0.125, 0.2227], ["As", 0.1246, 0.875, 0.2227], ["As", 0.3754, 0.625, 0.2227], ["As", 0.6246, 0.375, 0.2227], ["As", 0.8754, 0.125, 0.2227], ["As", 0.6246, 0.875, 0.2227], ["As", 0.8754, 0.625, 0.2227], ["Al", 0.0, 0.25, 0.1782], ["Ga", 0.25, 0.0, 0.1782], ["Al", 0.0, 0.75, 0.1782], ["Ga", 0.25, 0.5, 0.1782], ["Al", 0.5, 0.25, 0.1782], ["Ga", 0.75, 0.0, 0.1782], ["Al", 0.5, 0.75, 0.1782], ["Ga", 0.75, 0.5, 0.1782], ["As", 0.1246, 0.125, 0.1336], ["As", 0.3754, 0.375, 0.1336], ["As", 0.1246, 0.625, 0.1336], ["As", 0.3754, 0.875, 0.1336], ["As", 0.6246, 0.125, 0.1336], ["As", 0.8754, 0.375, 0.1336], ["As", 0.6246, 0.625, 0.1336], ["As", 0.8754, 0.875, 0.1336], ["Al", 0.9966, 0.9995, 0.0873], ["Ga", 0.2539, 0.2502, 0.0888], ["Al", 0.0044, 0.5008, 0.0867], ["Ga", 0.2506, 0.7492, 0.0858], ["Al", 0.5033, 0.9935, 0.0877], ["Ga", 0.7531, 0.2459, 0.0878], ["Al", 0.5014, 0.5018, 0.0857], ["Ga", 0.7483, 0.7522, 0.0872], ["As", 0.1304, 0.3691, 0.0445], ["As", 0.3797, 0.1229, 0.0448], ["As", 0.1135, 0.8681, 0.042], ["As", 0.3828, 0.6314, 0.038], ["As", 0.6171, 0.3575, 0.042], ["As", 0.8799, 0.1292, 0.041], ["As", 0.6168, 0.8644, 0.042], ["As", 0.8801, 0.6341, 0.044], ["Al", 0.003, 0.2556, 0.9885], ["Ga", 0.2022, 0.0457, 0.0114], ["Al", 0.9951, 0.7523, 0.9812], ["Ga", 0.2874, 0.4586, 0.0022], ["Al", 0.5018, 0.2222, 0.9896], ["Ga", 0.7313, 0.0116, 0.0032], ["Al", 0.4611, 0.7807, 0.981], ["Ga", 0.7711, 0.4709, 0.0101], ["Sn", 0.3919, 0.1758, 0.5935], ["Sn", 0.5667, 0.5921, 0.6526], ["Sn", 0.0802, 0.5854, 0.5396], ["Sn", 0.6939, 0.6545, 0.8161], ["O", 0.0983, 0.0358, 0.8854], ["Zr", 0.3968, 0.9158, 0.5345], ["O", 0.1696, 0.7464, 0.8691], ["O", 0.7261, 0.0719, 0.7914], ["Sn", 0.8209, 0.8315, 0.5259], ["Sn", 0.1171, 0.85, 0.569], ["Sn", 0.7358, 0.7753, 0.9255], ["O", 0.2095, 0.4609, 0.5607], ["O", 0.932, 0.721, 0.6279], ["O", 0.2416, 0.6274, 0.7255], ["O", 0.6076, 0.2633, 0.8011], ["O", 0.4365, 0.3507, 0.7535], ["O", 0.8374, 0.3043, 0.4738], ["O", 0.2216, 0.2787, 0.4967], ["Sn", 0.3202, 0.9862, 0.7592], ["O", 0.4359, 0.5416, 0.5022], ["O", 0.4716, 0.7443, 0.8409], ["O", 0.3562, 0.7131, 0.9409], ["O", 0.3852, 0.8814, 0.4668], ["O", 0.2452, 0.2143, 0.9009], ["O", 0.8761, 0.691, 0.949], ["O", 0.6221, 0.1312, 0.4672], ["Sn", 0.3791, 0.2606, 0.7018], ["Sn", 0.0669, 0.2134, 0.9036], ["O", 0.68, 0.6464, 0.8818], ["Sn", 0.5269, 0.0272, 0.9259], ["Sn", 0.6589, 0.1865, 0.7464], ["Sn", 0.1139, 0.7762, 0.7542], ["Zr", 0.8551, 0.941, 0.8128], ["Sn", 0.4843, 0.394, 0.8114], ["Sn", 0.2964, 0.6818, 0.8227], ["O", 0.8534, 0.054, 0.8614], ["O", 0.9232, 0.4735, 0.7129], ["Sn", 0.0931, 0.6889, 0.6479], ["O", 0.7619, 0.4449, 0.6355], ["O", 0.2365, 0.0875, 0.8019], ["O", 0.4816, 0.9807, 0.7826], ["Sn", 0.726, 0.1829, 0.843], ["O", 0.142, 0.6269, 0.4788], ["O", 0.0467, 0.3517, 0.9403], ["Sn", 0.3793, 0.5207, 0.7292], ["Sn", 0.2589, 0.0733, 0.8625], ["O", 0.3481, 0.0385, 0.6338], ["O", 0.5412, 0.0689, 0.5793], ["O", 0.9539, 0.0517, 0.7747], ["O", 0.4531, 0.7105, 0.67], ["O", 0.786, 0.9334, 0.95], ["O", 0.5647, 0.2488, 0.6273], ["O", 0.5017, 0.4721, 0.6898], ["Sn", 0.9511, 0.1309, 0.6077], ["O", 0.3329, 0.5795, 0.8725], ["O", 0.017, 0.3007, 0.636], ["O", 0.1268, 0.1537, 0.9803], ["Sn", 0.003, 0.6899, 0.8448], ["O", 0.4011, 0.3484, 0.9821], ["O", 0.2672, 0.8253, 0.7844], ["O", 0.3972, 0.9777, 0.8764], ["O", 0.981, 0.8151, 0.7958], ["O", 0.088, 0.6263, 0.9681], ["O", 0.5537, 0.9554, 0.5057], ["Zr", 0.6608, 0.1047, 0.6455], ["Sn", 0.6773, 0.4545, 0.895], ["O", 0.748, 0.3006, 0.8867], ["O", 0.3975, 0.3212, 0.8558], ["O", 0.9525, 0.2206, 0.7178], ["O", 0.2114, 0.2275, 0.5833], ["O", 0.9337, 0.1469, 0.9374], ["O", 0.1568, 0.6814, 0.5865], ["O", 0.0349, 0.564, 0.8899], ["Sn", 0.8675, 0.3366, 0.6751], ["O", 0.1229, 0.9369, 0.7262], ["O", 0.4425, 0.9282, 0.9672], ["O", 0.696, 0.8332, 0.8115], ["O", 0.9866, 0.764, 0.5379], ["O", 0.5998, 0.0774, 0.8671], ["O", 0.5129, 0.48, 0.9143], ["Sn", 0.8683, 0.3613, 0.53], ["O", 0.8836, 0.8815, 0.4638], ["O", 0.9878, 0.4744, 0.4996], ["O", 0.3143, 0.0707, 0.5419], ["O", 0.8461, 0.3063, 0.798], ["O", 0.9111, 0.3946, 0.9959], ["O", 0.3876, 0.3675, 0.4567], ["Sn", 0.6527, 0.093, 0.529], ["O", 0.7219, 0.6717, 0.6536], ["O", 0.9657, 0.5086, 0.5799], ["O", 0.1279, 0.5149, 0.655], ["O", 0.731, 0.7226, 0.4908], ["Sn", 0.9409, 0.9766, 0.9162], ["O", 0.7156, 0.2517, 0.5505], ["O", 0.7593, 0.7619, 0.5813], ["O", 0.0619, 0.017, 0.5722], ["O", 0.7732, 0.4888, 0.9449], ["Zr", 0.1409, 0.1442, 0.5288], ["O", 0.583, 0.708, 0.9533], ["O", 0.2595, 0.4722, 0.9418], ["O", 0.7319, 0.3387, 0.7219], ["O", 0.4164, 0.8334, 0.5881], ["O", 0.0405, 0.0632, 0.6592], ["Sn", 0.7894, 0.8385, 0.6437], ["O", 0.7993, 0.0024, 0.5349], ["O", 0.8635, 0.5908, 0.8162], ["Sn", 0.1071, 0.4997, 0.7218], ["Sn", 0.9275, 0.0421, 0.7111], ["Sn", 0.2039, 0.6291, 0.9178], ["Sn", 0.4837, 0.6588, 0.9004], ["O", 0.8732, 0.8807, 0.6975], ["Sn", 0.9557, 0.507, 0.9452], ["Sn", 0.4454, 0.8737, 0.6475], ["O", 0.4653, 0.1951, 0.934], ["O", 0.2574, 0.3976, 0.7095], ["Sn", 0.3721, 0.3449, 0.9176], ["O", 0.8068, 0.2159, 0.6333], ["O", 0.9777, 0.2287, 0.5529], ["Sn", 0.2047, 0.9997, 0.6722], ["O", 0.8152, 0.0057, 0.6206], ["O", 0.3433, 0.9058, 0.7001], ["O", 0.0377, 0.6782, 0.709], ["O", 0.6251, 0.4857, 0.8335], ["O", 0.0777, 0.3921, 0.7692], ["O", 0.3332, 0.2952, 0.6417], ["Sn", 0.5418, 0.921, 0.8371], ["O", 0.5456, 0.5225, 0.5975], ["O", 0.7478, 0.4783, 0.5531], ["Sn", 0.8124, 0.4556, 0.7645], ["O", 0.6001, 0.8698, 0.8964], ["O", 0.7492, 0.093, 0.703], ["O", 0.23, 0.8394, 0.5206], ["O", 0.1609, 0.8537, 0.6351], ["O", 0.4555, 0.3087, 0.5555], ["O", 0.2711, 0.1242, 0.7166], ["O", 0.1282, 0.6373, 0.7979], ["O", 0.686, 0.5784, 0.7596], ["O", 0.049, 0.2445, 0.8438], ["Zr", 0.011, 0.2395, 0.7849], ["Sn", 0.6284, 0.3719, 0.5877], ["Sn", 0.818, 0.5919, 0.6009], ["O", 0.8901, 0.8262, 0.872], ["Sn", 0.173, 0.3702, 0.6182], ["O", 0.402, 0.5546, 0.7908], ["O", 0.0707, 0.0663, 0.4805], ["O", 0.5297, 0.1601, 0.7034], ["Sn", 0.3428, 0.4032, 0.5208], ["O", 0.6153, 0.9247, 0.6514], ["O", 0.0355, 0.8752, 0.9521], ["O", 0.6187, 0.1071, 0.9763]]}, "structure_after_r2scan": {"lattice_angstrom": [[11.347, 0.0, 0.0], [0.0, 11.347, 0.0], [0.0, 0.0, 31.842]], "sites_fractional": [["Al", 0.9775, 0.9838, 0.4464], ["Ga", 0.2667, 0.2609, 0.4387], ["Al", 0.0332, 0.5139, 0.4519], ["Ga", 0.2612, 0.7907, 0.4535], ["Al", 0.517, 0.9839, 0.4531], ["Ga", 0.7212, 0.2279, 0.4402], ["Al", 0.4654, 0.4935, 0.452], ["Ga", 0.7759, 0.7618, 0.4387], ["As", 0.1215, 0.3753, 0.4012], ["As", 0.3844, 0.1135, 0.4036], ["As", 0.1222, 0.8769, 0.4025], ["As", 0.3674, 0.6372, 0.4064], ["As", 0.616, 0.3864, 0.4045], ["As", 0.8691, 0.1193, 0.3993], ["As", 0.6286, 0.8724, 0.4], ["As", 0.8908, 0.6151, 0.4025], ["Al", 0.996, 0.2476, 0.3571], ["Ga", 0.2515, 0.0006, 0.3581], ["Al", 0.0032, 0.748, 0.3572], ["Ga", 0.2509, 0.5045, 0.3584], ["Al", 0.4989, 0.2514, 0.3586], ["Ga", 0.7481, 0.9976, 0.355], ["Al", 0.4978, 0.7484, 0.3581], ["Ga", 0.7512, 0.4986, 0.3586], ["As", 0.1246, 0.125, 0.3118], ["As", 0.3754, 0.375, 0.3118], ["As", 0.1246, 0.625, 0.3118], ["As", 0.3754, 0.875, 0.3118], ["As", 0.6246, 0.125, 0.3118], ["As", 0.8754, 0.375, 0.3118], ["As", 0.6246, 0.625, 0.3118], ["As", 0.8754, 0.875, 0.3118], ["Al", 0.0, 0.0, 0.2673], ["Ga", 0.25, 0.25, 0.2673], ["Al", 0.0, 0.5, 0.2673], ["Ga", 0.25, 0.75, 0.2673], ["Al", 0.5, 0.0, 0.2673], ["Ga", 0.75, 0.25, 0.2673], ["Al", 0.5, 0.5, 0.2673], ["Ga", 0.75, 0.75, 0.2673], ["As", 0.1246, 0.375, 0.2227], ["As", 0.3754, 0.125, 0.2227], ["As", 0.1246, 0.875, 0.2227], ["As", 0.3754, 0.625, 0.2227], ["As", 0.6246, 0.375, 0.2227], ["As", 0.8754, 0.125, 0.2227], ["As", 0.6246, 0.875, 0.2227], ["As", 0.8754, 0.625, 0.2227], ["Al", 0.0, 0.25, 0.1782], ["Ga", 0.25, 0.0, 0.1782], ["Al", 0.0, 0.75, 0.1782], ["Ga", 0.25, 0.5, 0.1782], ["Al", 0.5, 0.25, 0.1782], ["Ga", 0.75, 0.0, 0.1782], ["Al", 0.5, 0.75, 0.1782], ["Ga", 0.75, 0.5, 0.1782], ["As", 0.1246, 0.125, 0.1336], ["As", 0.3754, 0.375, 0.1336], ["As", 0.1246, 0.625, 0.1336], ["As", 0.3754, 0.875, 0.1336], ["As", 0.6246, 0.125, 0.1336], ["As", 0.8754, 0.375, 0.1336], ["As", 0.6246, 0.625, 0.1336], ["As", 0.8754, 0.875, 0.1336], ["Al", 0.9947, 0.0015, 0.0872], ["Ga", 0.2553, 0.2474, 0.0903], ["Al", 0.9999, 0.5052, 0.0875], ["Ga", 0.2477, 0.7517, 0.0869], ["Al", 0.4997, 0.9961, 0.0875], ["Ga", 0.7518, 0.2465, 0.0885], ["Al", 0.4994, 0.503, 0.0864], ["Ga", 0.7422, 0.7581, 0.0889], ["As", 0.1357, 0.3763, 0.048], ["As", 0.3722, 0.1215, 0.0434], ["As", 0.1105, 0.8689, 0.0412], ["As", 0.3794, 0.6348, 0.0393], ["As", 0.6132, 0.357, 0.0432], ["As", 0.8781, 0.1334, 0.0402], ["As", 0.6141, 0.8678, 0.0413], ["As", 0.8739, 0.6418, 0.0455], ["Al", 0.0089, 0.2766, 0.9969], ["Ga", 0.1931, 0.0473, 0.0094], ["Al", 0.9859, 0.7517, 0.9837], ["Ga", 0.2884, 0.4619, 0.0041], ["Al", 0.4983, 0.2231, 0.9905], ["Ga", 0.7294, 0.0148, 0.0021], ["Al", 0.4517, 0.7818, 0.9826], ["Ga", 0.7642, 0.4768, 0.0137], ["Sn", 0.3867, 0.1618, 0.5941], ["Sn", 0.5549, 0.578, 0.6554], ["Sn", 0.0724, 0.5666, 0.5394], ["Sn", 0.6954, 0.6424, 0.818], ["O", 0.0999, 0.0266, 0.8904], ["Zr", 0.3994, 0.9066, 0.5346], ["O", 0.1606, 0.7419, 0.8711], ["O", 0.7119, 0.0586, 0.7908], ["Sn", 0.8199, 0.8206, 0.5259], ["Sn", 0.1211, 0.8336, 0.5669], ["Sn", 0.7216, 0.7705, 0.9284], ["O", 0.2043, 0.4448, 0.5618], ["O", 0.9223, 0.6988, 0.6303], ["O", 0.2302, 0.6122, 0.7285], ["O", 0.6066, 0.2615, 0.7994], ["O", 0.4098, 0.3372, 0.7578], ["O", 0.8254, 0.2705, 0.4797], ["O", 0.2197, 0.2674, 0.4975], ["Sn", 0.302, 0.9749, 0.7598], ["O", 0.4418, 0.5281, 0.5055], ["O", 0.45, 0.7465, 0.8452], ["O", 0.3461, 0.7126, 0.9426], ["O", 0.3879, 0.8901, 0.4663], ["O", 0.2357, 0.2175, 0.9029], ["O", 0.8657, 0.688, 0.9506], ["O", 0.6136, 0.1207, 0.4678], ["Sn", 0.3652, 0.247, 0.7035], ["Sn", 0.058, 0.2009, 0.9111], ["O", 0.6675, 0.6433, 0.884], ["Sn", 0.5196, 0.0289, 0.9263], ["Sn", 0.6453, 0.1678, 0.7461], ["Sn", 0.1043, 0.7591, 0.755], ["Zr", 0.8426, 0.9265, 0.8111], ["Sn", 0.479, 0.3857, 0.8126], ["Sn", 0.2865, 0.6745, 0.8253], ["O", 0.8459, 0.0434, 0.8575], ["O", 0.9165, 0.4527, 0.7151], ["Sn", 0.0864, 0.6744, 0.6478], ["O", 0.7593, 0.4265, 0.636], ["O", 0.2155, 0.0826, 0.8015], ["O", 0.4621, 0.978, 0.7851], ["Sn", 0.7238, 0.1753, 0.8421], ["O", 0.1371, 0.5996, 0.4815], ["O", 0.0279, 0.3474, 0.9435], ["Sn", 0.3685, 0.5082, 0.7324], ["Sn", 0.2472, 0.0801, 0.8625], ["O", 0.3425, 0.0268, 0.6351], ["O", 0.5366, 0.0552, 0.5792], ["O", 0.9451, 0.0371, 0.7742], ["O", 0.4409, 0.6978, 0.6707], ["O", 0.777, 0.9271, 0.9503], ["O", 0.5618, 0.2319, 0.6293], ["O", 0.5044, 0.4662, 0.6982], ["Sn", 0.9476, 0.1104, 0.6066], ["O", 0.3215, 0.5724, 0.8753], ["O", 0.0152, 0.283, 0.637], ["O", 0.1117, 0.1591, 0.9795], ["Sn", 0.9964, 0.6826, 0.8471], ["O", 0.3982, 0.3498, 0.9838], ["O", 0.2553, 0.8142, 0.7857], ["O", 0.3869, 0.9858, 0.877], ["O", 0.9701, 0.8006, 0.7955], ["O", 0.0793, 0.6259, 0.9709], ["O", 0.5596, 0.9408, 0.5067], ["Zr", 0.6578, 0.0857, 0.6436], ["Sn", 0.6691, 0.4493, 0.8971], ["O", 0.7305, 0.2933, 0.8866], ["O", 0.3957, 0.3142, 0.8581], ["O", 0.9448, 0.2047, 0.7184], ["O", 0.2068, 0.21, 0.5854], ["O", 0.9114, 0.1294, 0.9322], ["O", 0.1488, 0.6643, 0.5864], ["O", 0.0297, 0.5599, 0.8934], ["Sn", 0.8654, 0.3188, 0.6746], ["O", 0.1195, 0.9211, 0.7273], ["O", 0.435, 0.929, 0.9675], ["O", 0.6819, 0.8207, 0.8123], ["O", 0.9834, 0.7514, 0.5387], ["O", 0.5944, 0.0732, 0.8668], ["O", 0.5048, 0.4771, 0.9164], ["Sn", 0.8611, 0.3469, 0.5321], ["O", 0.8812, 0.8748, 0.4646], ["O", 0.9728, 0.4564, 0.4993], ["O", 0.3128, 0.0589, 0.5425], ["O", 0.847, 0.2859, 0.8007], ["O", 0.9115, 0.4093, 0.0024], ["O", 0.3824, 0.3636, 0.4576], ["Sn", 0.6533, 0.0811, 0.5292], ["O", 0.7102, 0.6552, 0.6534], ["O", 0.9548, 0.4908, 0.5791], ["O", 0.1166, 0.4998, 0.6551], ["O", 0.7296, 0.7126, 0.4909], ["Sn", 0.932, 0.964, 0.9137], ["O", 0.7109, 0.2352, 0.5547], ["O", 0.7564, 0.7467, 0.5811], ["O", 0.0628, 0.0003, 0.5724], ["O", 0.7671, 0.4795, 0.9467], ["Zr", 0.1386, 0.1334, 0.5289], ["O", 0.5716, 0.7044, 0.9556], ["O", 0.2498, 0.4695, 0.9445], ["O", 0.7254, 0.3163, 0.7218], ["O", 0.4051, 0.8225, 0.5889], ["O", 0.0319, 0.0455, 0.6594], ["Sn", 0.7833, 0.8196, 0.6437], ["O", 0.8, 0.9917, 0.5374], ["O", 0.8592, 0.5814, 0.8249], ["Sn", 0.0975, 0.4825, 0.722], ["Sn", 0.9162, 0.0294, 0.7108], ["Sn", 0.1946, 0.6272, 0.9207], ["Sn", 0.4728, 0.6547, 0.9022], ["O", 0.8636, 0.8662, 0.6981], ["Sn", 0.947, 0.5085, 0.9479], ["Sn", 0.437, 0.8611, 0.6481], ["O", 0.4581, 0.1958, 0.9353], ["O", 0.2506, 0.389, 0.7071], ["Sn", 0.3637, 0.344, 0.9193], ["O", 0.8065, 0.1939, 0.6344], ["O", 0.9744, 0.2148, 0.5542], ["Sn", 0.1966, 0.9841, 0.672], ["O", 0.8109, 0.9859, 0.6211], ["O", 0.3372, 0.8953, 0.7009], ["O", 0.0291, 0.6624, 0.7094], ["O", 0.6148, 0.4819, 0.8358], ["O", 0.0809, 0.3683, 0.7691], ["O", 0.331, 0.2833, 0.6425], ["Sn", 0.5283, 0.9169, 0.8387], ["O", 0.5295, 0.5014, 0.6021], ["O", 0.7347, 0.4633, 0.5543], ["Sn", 0.8015, 0.4267, 0.7647], ["O", 0.5893, 0.8678, 0.8979], ["O", 0.7359, 0.0746, 0.7025], ["O", 0.2353, 0.8275, 0.5192], ["O", 0.1558, 0.8382, 0.6351], ["O", 0.4502, 0.297, 0.5568], ["O", 0.2549, 0.1124, 0.7168], ["O", 0.1202, 0.6252, 0.8011], ["O", 0.6928, 0.5633, 0.7618], ["O", 0.0476, 0.2277, 0.8479], ["Zr", 0.0175, 0.2172, 0.7886], ["Sn", 0.6172, 0.3565, 0.5887], ["Sn", 0.8084, 0.5751, 0.601], ["O", 0.8857, 0.8219, 0.8714], ["Sn", 0.169, 0.355, 0.619], ["O", 0.3976, 0.5488, 0.7932], ["O", 0.0698, 0.0541, 0.4814], ["O", 0.512, 0.1462, 0.7061], ["Sn", 0.3389, 0.3943, 0.5211], ["O", 0.609, 0.9072, 0.651], ["O", 0.0247, 0.8718, 0.9533], ["O", 0.6138, 0.1085, 0.9764]]}, "definitions": "The barrier for holes is the channel's valence edge less the insulator's, and that for electrons is the insulator's conduction edge less the channel's. By our own rule, the glass's valence edge passes over one filled level for every 20 anions, which in oxides usually puts it 0.2 to 0.7 eV under the highest, and with nitrogen can put it further. Its conduction edge passes over up to as many empty levels that are spread over fewer than ten atoms.", "notes_on_the_results": {"why_null": "Most of this design's stacks have no gap, so charge can cross their interfaces and pin the line-up. The mean barriers are left null, as are those of each stack with no gap."}, "run_times": ["r²SCAN and HSE06 on the channel's crystal in our DFT code (8 atoms): 41 s on 16 vCPUs (AMD EPYC).", "melt, quench and vibrations of the glass with PET-MAD, 6 runs (111 atoms): 1,731 to 2,697 s each on 4 vCPUs (AMD EPYC).", "r²SCAN relaxation of the glass in our DFT code, 6 runs (111 atoms): 116 to 517 s each on 16 vCPUs (AMD EPYC, Intel Xeon).", "levels of the glass in our DFT code, once with HSE06 and twice with dielectric-dependent PBE0, 6 runs (111 atoms): 345 to 764 s each on 16 vCPUs (AMD EPYC, Intel Xeon).", "melt and quench of the insulator on the channel with PET-MAD, 10 runs (238 atoms): 561 to 1,138 s each on 16 vCPUs (AMD EPYC, Intel Xeon).", "r²SCAN relaxation of the stack in our DFT code, 10 runs (238 atoms): 282 to 430 s each on 16 vCPUs (AMD EPYC, Intel Xeon)."]}